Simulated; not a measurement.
{"formula": "LiAlTe2", "space_group": "I-42d", "property": "point defect", "of": {"defect": "Ni on Li's site"}, "method": {"name": "HSE06 supercell at one k-point, with the atoms held where r²SCAN+rVV10 left them after a search in PBEsol, and corrected for its size", "program": "VASP 6.6.1, with our DFT code for the band gap and the permittivities, and pydefect 0.10.1 for the correction", "known_error": "Twelve levels of V to Ni in five semiconductors, none an oxide or halide, lay 0.2 eV too near the valence band on average and up to 0.75."}, "notes": ["Charges from +3 to −1 were calculated, in a supercell of 48 atoms whose images lie 11.6 Å apart. There, at one mean-value k-point, away from Γ, VASP relaxed 23 defect structures with PBEsol, and then, with r²SCAN+rVV10, the best at each charge that the defect held. A relaxation stops, often at its first step in the second functional, once it is predicted to gain under 4 meV more in the first or 8 meV in the second, and that gain is counted. One that runs out of steps may have up to 50 meV left. The size correction (after Kumagai and Oba) uses a static permittivity of 7.4 to 8.0 by axis.", "Where Ni has a partly filled d or f shell, its levels are less sure, since its structures and spins come from semilocal functionals, and a hybrid too can misplace such a shell.", "Only the nearest neighbours are listed, so longer bonds may be left out.", "The remaining notes are on the crystal's structure and ground state.", "The gap in r²SCAN+rVV10 is typically 20 to 30% too narrow, by our tests.", "With spin–orbit coupling a gap in r²SCAN+rVV10 is usually too narrow, so it needn't be nearer the real one than the gap without."], "caution": "Some of these results are doubtful; see the notes after them.", "values": {"host_band_gap_eV": 3.08, "stable_charges": [1, 0, -1], "transition_levels": [{"charges": "+1/0", "above_valence_band_eV": 0.77, "below_conduction_band_eV": 2.31}, {"charges": "0/-1", "above_valence_band_eV": 2.97, "below_conduction_band_eV": 0.11}]}, "structure": {"cell": {"a": 6.35, "c": 11.766}, "sites": [["Li", "4a", 0, 0, 0], ["Al", "4b", 0, 0, 0.5], ["Te", "8d", 0.2669, 0.25, 0.125]], "relaxed_in": "r²SCAN+rVV10", "starting_structure": "a measured one from the Crystallography Open Database"}, "ground_state": {"method": "r²SCAN+rVV10", "program": "our DFT code", "energy_above_hull_meV_per_atom": 0, "magnetic_order": "none"}, "notes_on_the_results": {"notes": ["VASP then ran HSE06 on five of the defect's structures and on the perfect cell, with the atoms held. Those are the states that were stable in r²SCAN or might become so, with any other spin that lay lowest in PBEsol but that neither of the two could hold, and the hybrid hasn't tested any other charge. The valence-band top is the perfect cell's highest level, moved by r²SCAN's step from its k-point to the true top, and the gap of 3.1 eV is HSE06's by our DFT code. These values leave out spin–orbit coupling, which narrows the ground state's gap by 0.22 eV.", "As the Fermi level rises through the gap, the defect's charge goes from +1 to 0, then −1. (+1/0) lies 0.77 eV above the valence-band top and 2.31 eV below the conduction-band bottom. (0/−1) lies 2.97 eV above the valence-band top and 0.11 eV below the conduction-band bottom.", "Counting from the valence-band top, the study from r²SCAN+rVV10's energies, in the same gap, has (+1/0) at 0.91 eV; (0/−1) at 2.30 eV.", "At a charge of +1, with two unpaired electrons and 86% of the atoms' spin on one Ni, it has 4 Te at 2.59 to 2.65 Å, where Li had 4 Te at 2.75 Å. At a charge of 0, with one unpaired electron and 97% of the atoms' spin on one Ni, it has 4 Te at 2.60 Å, where Li had 4 Te at 2.75 Å. At a charge of −1, it has 4 Te at 2.50 Å, where Li had 4 Te at 2.75 Å.", "In HSE06 some of the charge is in a band at a charge of +3, so that state is left out.", "The level (0/−1) lies so near the conduction-band bottom that the charge −1 may not be stable. HSE06 often makes so wide a gap too narrow, by a few tenths of an eV or, in the widest, by over 2 eV, so levels may lie further from one edge or both than is given, and one just inside the true gap may be missed."]}, "run_times": {"this_property": ["Our DFT code, r²SCAN single point, 2 runs (8 atoms): 8 s (36 k-points) and 10 s (200 k-points) on 4 vCPUs (AMD EPYC).", "Our DFT code, r²SCAN single point with band energies, 2 runs (8 atoms, 36 k-points): 7 s (bands at 10 k-points) and 14 s (bands at 49 k-points) on 4 vCPUs (AMD EPYC).", "Our DFT code, HSE06 single point with band energies (8 atoms, 75 k-points, bands at 4 k-points): 49 s on 16 vCPUs (AMD EPYC).", "Our DFT code, r²SCAN single point with band energies (8 atoms, 75 k-points, bands at 4 k-points): 7 s on 4 vCPUs (AMD EPYC).", "Our DFT code, r²SCAN DFPT Γ-point phonons, permittivity and Born charges with their ground state (8 atoms, 75 k-points, further k-points of its own for the field's response): 36 s on 16 vCPUs (AMD EPYC).", "pydefect, finite-size charge corrections, 30 runs: 2 to 3 s each on 4 vCPUs, summing to 83 s.", "Its runs, timed or not, include those on the perfect crystal, and the semilocal search for the defect's structures."]}}